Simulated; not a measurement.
{"formula": "Zr3PdPt2In3", "space_group": "P-62m", "property": "orbital make-up of the electronic states", "method": {"name": "r²SCAN, with Löwdin's projections of the states", "program": "our DFT code", "known_error": "In our tests on 61 crystals, our DFT code and VASP agreed within 0.05 eV on a centre and 1 point on a share nine times in ten, but another choice of orbitals often changes a share by 10 to 60% of itself, and typically moves a centre by 0.1 eV, or by 0.3 for an early metal's d and 0.7 for a metal's p."}, "notes": ["Our DFT code projects the states on free atoms' orbitals, made orthogonal by Löwdin's method, and our own script averages over energy, so counts and shares are approximate.", "A shell's centre is the mean energy of the middle 80% of its filled states, over all its element's atoms, and its marks are the means around their 10% and 90% points. Its count includes its share of the bonds, so a formally empty shell has one too.", "Energies are from the Fermi level, and states are counted down to −12 eV, or −17 for Zr 4d, In 5s and In 5p. A shell may have gaps between its marks, so its centre is a mean and needn't be a level. Weight in a distant band can pull a mark far out, and the centre too.", "Densities of states are of both spins, and are converged to about 5%, except beside narrow peaks and in dips. Those at the Fermi level are averaged over about 0.1 eV, so beside a steep edge they take in its tail.", "The rest of the states lies in shells that aren't named, such as most elements' outer s, or in no orbital, as between the atoms. Most metals' empty p shells aren't projected on, so their neighbours' counts and shares take in part of that weight.", "These states are calculated without spin–orbit coupling, which would split In 5p and Pt 5d."], "values": {"filled_shells": {"Zr 4d": {"electrons_per_atom": 2.9, "centre_eV": -2.66, "lower_mark_eV": -5.8, "upper_mark_eV": -0.5}, "Pd 4d": {"electrons_per_atom": 9.2, "centre_eV": -3.99, "lower_mark_eV": -5.2, "upper_mark_eV": -2.7}, "Pt 5d": {"electrons_per_atom": 8.9, "centre_eV": -4.1, "lower_mark_eV": -5.1, "upper_mark_eV": -2.7}, "In 5s": {"electrons_per_atom": 1.1, "centre_eV": -6.63, "lower_mark_eV": -8.6, "upper_mark_eV": -2.5}, "In 5p": {"electrons_per_atom": 2.4, "centre_eV": -3.2, "lower_mark_eV": -6.5, "upper_mark_eV": -0.8}}, "states_at_the_fermi_level_per_eV_per_atom": 0.28, "mean_states_per_eV_per_atom_in_ranges_from_the_fermi_level": {"−1.5 to 0 eV": 0.52, "−0.3 to 0 eV": 0.24, "0 to 0.3 eV": 0.41, "0 to 1.5 eV": 0.75}, "shares_at_the_fermi_level_percent": {"Zr 4d": 60, "Pt 5d": 13, "In 5p": 13, "Pd 4d": 3, "In 5s": 2, "the rest": 10}, "states_at_the_fermi_level_per_eV_per_atom_of_its_element": {"Zr 4d": 0.5, "Pd 4d": 0.076, "Pt 5d": 0.16, "In 5s": 0.014, "In 5p": 0.11}}, "structure": {"cell": {"a": 7.476, "c": 3.618}, "sites": [["Zr", "3f", 0.4034, 0, 0], ["Pd", "1a", 0, 0, 0], ["Pt", "2d", "1/3", "2/3", 0.5], ["In", "3g", 0.7353, 0, 0.5]], "relaxed_in": "r²SCAN", "starting_structure": "a calculated one from the Open Quantum Materials Database"}, "ground_state": {"method": "r²SCAN", "program": "our DFT code", "energy_above_hull_meV_per_atom": 0, "magnetic_order": "none"}, "notes_on_the_results": {"notes": ["Within 1.5 eV of the Fermi level the density of states, per eV and atom and averaged over about 0.1 eV, is highest (0.98) at +0.65 eV. Within 1.5 eV of the Fermi level it is lowest (0.24) at −0.20 eV."]}, "run_times": {"this_property": ["Our DFT code, r²SCAN single point with density of states (9 atoms, 360 k-points, 1,800-point k-mesh for the density of states): 28 s on 16 vCPUs (AMD EPYC)."]}}